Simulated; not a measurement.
{"formula": "Fe6Ga2N", "space_group": "P4/mmm", "property": "a calculation that gave no result", "of": {"calculation": "small strains"}, "method": {"name": "small strains, for the crystal as relaxed in r²SCAN", "program": "The DFT code for the ground state"}, "notes": ["The remaining notes are on the crystal's structure and ground state.", "r²SCAN can give a metal moments that are too large, or that the real one lacks, and can choose the wrong order.", "r²SCAN puts the magnetic metals Cr, Fe and Co too low in energy beside many of their compounds, so this crystal's energy above the hull may be too high."], "structure": {"cell": {"a": 3.831, "c": 7.089}, "sites": [["Fe", "2e", 0, 0.5, 0.5], ["Fe", "2f", 0, 0.5, 0], ["Fe", "2g", 0, 0, 0.2762], ["Ga", "2h", 0.5, 0.5, 0.2603], ["N", "1a", 0, 0, 0]], "relaxed_in": "r²SCAN", "starting_structure": "a calculated one, made by putting other elements into a structure from the Materials Project or the Crystallography Open Database and relaxing it with the learned potential PET-OMat"}, "ground_state": {"method": "r²SCAN", "program": "dft", "energy_above_hull_meV_per_atom": 99, "magnetic_order": "ferrimagnetic"}, "notes_on_the_results": {"notes": ["A strained cell's electrons did not reach self-consistency."]}, "run_times": {"this_calculation": ["r²SCAN relaxation in a fixed cell for the elastic constants, 4 runs (9 atoms, 3,240 k-points, spin-polarised): from 40 s (4 steps) to 2.4 min (5 steps) on 16 vCPUs, summing to 5.2 min.", "r²SCAN relaxation in a fixed cell for the elastic constants (9 atoms, 3,240 k-points, spin-polarised, 4 steps): 3.7 min on 16 vCPUs (Intel Xeon 6975P-C).", "r²SCAN relaxation in a fixed cell for the elastic constants, with its SCF unconverged, 4 runs (9 atoms, 3,240 k-points, spin-polarised): from 11 min to 35 min (1 step) on 16 vCPUs (AMD EPYC), summing to 92 min.", "Together these used 27 vCPU-hours."]}}